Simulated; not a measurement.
{"formula": "YBiSe3", "space_group": "P2_1/m", "property": "spin–orbit splittings at the band edges", "method": {"name": "r²SCAN with spin–orbit coupling", "program": "dft", "known_error": "In our tests on 11 semiconductors with no atom heavier than tellurium, r²SCAN's split-off energies were typically 5% under the measured ones (in Carrier and Wei, arXiv:cond-mat/0403409), while its gaps are usually too narrow, and its spin splittings have had only one test against measurement (Sakano et al., arXiv:1205.3005)."}, "notes": ["The bands, and so the gap, were made self-consistent with spin–orbit coupling, with no atom moved.", "The crystal has an inversion, which with time reversal keeps every level twofold, so no band's spins are split.", "Coordinates of k are in the reciprocal axes of the conventional cell.", "The remaining notes are on the crystal's structure and ground state.", "Without spin–orbit coupling, the gap in r²SCAN+rVV10 of a compound of Pb, Bi or Po can be far wider than the real one, as it is in PbTe and Bi₂Te₃.", "With spin–orbit coupling a gap in r²SCAN+rVV10 is usually too narrow, so it needn't be nearer the real one than the gap without."], "values": {"r²SCAN_gap_without_the_coupling_eV": 1.65, "r²SCAN_gap_with_the_coupling_eV": 0.85, "valence_top_at": "zone-boundary point k = (0, 0, 0.5)", "conduction_bottom_at": "zone-boundary point k = (0.5, 0, −0.5)", "valence_spin_splitting_meV": 0, "valence_spin_splitting_coefficient_α_eV_Å": 0, "conduction_spin_splitting_meV": 0, "conduction_spin_splitting_coefficient_α_eV_Å": 0}, "structure": {"cell": {"a": 7.117, "b": 4.118, "c": 10.389, "beta": 100.81}, "sites": [["Y", "2e", 0.235, 0.25, 0.4784], ["Bi", "2e", 0.3505, 0.25, 0.8555], ["Se", "2e", 0.5559, 0.25, 0.3531], ["Se", "2e", 0.748, 0.25, -0.0154], ["Se", "2e", 0.9761, 0.25, 0.6638]], "relaxed_in": "r²SCAN+rVV10", "starting_structure": "a calculated one from the Alexandria database"}, "ground_state": {"method": "r²SCAN+rVV10", "program": "dft", "energy_above_hull_meV_per_atom": 36, "magnetic_order": "none"}, "notes_on_the_results": {"notes": ["Without the coupling, neither edge is a threefold level that lies clear of the other bands, so no split-off energy is given."]}, "run_times": {"this_property": ["r²SCAN single point, 2 runs (10 atoms): 10 s (36 k-points) and 18 s (144 k-points) on 4 vCPUs (AMD EPYC).", "r²SCAN single point with band energies (10 atoms, 36 k-points, bands at 89 k-points): 8 s on 16 vCPUs (AMD EPYC).", "r²SCAN single point with band energies, 2 runs (10 atoms, 36 k-points): 14 s (bands at 19 k-points) and 16 s (bands at 41 k-points) on 4 vCPUs (AMD EPYC).", "r²SCAN+SOC single point with band energies (10 atoms, 36 k-points, with a search for the band edges over many further k-points): 18 s on 16 vCPUs (AMD EPYC).", "Together these used 11 vCPU-minutes."]}}